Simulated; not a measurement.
{"formula": "ZnSnTeO6", "space_group": "P-31c", "property": "Mössbauer parameters", "of": {"nucleus": "119Sn"}, "method": {"name": "r²SCAN", "program": "dft", "known_error": "In our tests its isomer shifts missed 27 measured ones by 0.12 mm/s on average, and its splittings were typically a quarter off, and too large for tin(II)."}, "notes": ["The parameters are for atoms at rest. Velocities are for the γ ray of 23.87 keV. The splitting has the sign of eQVzz, for the excited level's tabulated quadrupole moment Q of −132 mb (Stone, IAEA, INDC(NDS)-0833, 2021).", "The isomer shift is against CaSnO₃ or SnO₂, from the density at the nucleus by a straight line that is fitted to the measured shifts of 27 sites. How well it ranks similar crystals hasn't been tested.", "Spin–orbit coupling is left out, which can move the gradients at and beside Sn and Te. In our tests it moved some heavy elements' by next to nothing, and Bi's in Bi₂Se₃ by over half.", "The remaining notes are on the crystal's structure and ground state.", "The gap of an oxide of Zn, Cd, In or tetravalent Sn in r²SCAN is often half the real one."], "values": {"sites": {"Sn": {"isomer_shift_mm_per_s": 0.02, "quadrupole_splitting_mm_per_s": 0.0, "Vzz_1e21_V_per_m2": 0.02, "asymmetry": 0, "Vzz_axis": "along c"}}}, "structure": {"cell": {"a": 5.11, "c": 8.881}, "sites": [["Zn", "2c", "1/3", "2/3", 0.25], ["Sn", "2b", 0, 0, 0], ["Te", "2d", "2/3", "1/3", 0.25], ["O", "12i", 0.0218, 0.3519, 0.6291]], "relaxed_in": "r²SCAN", "starting_structure": "a calculated one from the Alexandria database"}, "ground_state": {"method": "r²SCAN", "program": "dft", "energy_above_hull_meV_per_atom": 47, "magnetic_order": "none"}, "notes_on_the_results": {"notes": ["By Löwdin's projections, Sn's valence shell holds 0.82 s and 1.42 p electrons, of which the p orbital along the axis of Vzz holds 0.48 electrons, and the two across it 0.47 each on average. These counts move charge from anions to cations, so they compare only between sites with like neighbours, and to about 0.03 electron. In our tests an imbalance of under 0.2 electron followed the gradient poorly. In a few test crystals an s electron was worth about +3.6 mm/s of shift, and a p electron −0.4.", "The remaining notes are on the crystal's structure and ground state.", "The crystal lies 47 meV per atom above another structure of this formula, one built by analogy with a form of MnSnTeO₆, in space group P321."]}, "run_times": {"this_property": ["r²SCAN single point with electric field gradients (18 atoms, 320 k-points): 14 s on 4 vCPUs (AMD EPYC).", "r²SCAN single point (18 atoms, 320 k-points): 20 s on 4 vCPUs (AMD EPYC).", "Together these used 2.3 vCPU-minutes."]}}